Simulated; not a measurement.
{"formula": "MgHfN2", "space_group": "I4_1/amd", "property": "point defect", "of": {"defect": "C on N's site"}, "method": {"name": "r²SCAN supercell at one k-point, searched from several starting structures in PBEsol, corrected for its size, and set against HSE06's band edges", "program": "VASP 6.6.1, with our DFT code for the band edges and the permittivity, and pydefect 0.10.1 for the correction", "known_error": "Twenty-four acceptors' levels were 0.26 eV from measured ones on average, and mostly too deep; formation energies were 0.5 eV off for Schottky and Frenkel pairs, nearly all in halides, and a like calculation of neutral oxygen vacancies was 0.8 eV off."}, "notes": ["Charges from +3 to −1 were calculated, in a supercell of 80 atoms whose images lie 9.9 Å apart. There, at one mean-value k-point, away from Γ, VASP relaxed 14 defect structures with PBEsol, and then, with r²SCAN, the best at each charge that the defect held. A relaxation stops, often at its first step in the second functional, once it is predicted to gain under 4 meV more in the first or 8 meV in the second, and that gain is counted. One that runs out of steps may have up to 50 meV left. The size correction (after Kumagai and Oba) uses a static permittivity of 38 to 46 by axis.", "N₂ is taken as no richer than at 1000 K and 1 bar, and all else is at 0 K.", "The remaining notes are on the crystal's structure and ground state.", "The gap in r²SCAN is typically 20 to 30% too narrow, by our tests."], "caution": "Some of these results are doubtful; see the notes after them.", "structure": {"origin_choice": 2, "cell": {"a": 4.418, "c": 9.142}, "sites": [["Mg", "4a", 0, 0.75, 0.125], ["Hf", "4b", 0, 0.25, 0.375], ["N", "8e", 0, 0.25, 0.1353]], "relaxed_in": "r²SCAN", "starting_structure": "a calculated one from the Open Quantum Materials Database"}, "values": {"host_band_gap_eV": 1.78, "stable_charges": [3, 0, -1], "transition_levels": [{"charges": "+3/0", "above_valence_band_eV": 0.14, "below_conduction_band_eV": 1.64}, {"charges": "0/-1", "above_valence_band_eV": 0.66, "below_conduction_band_eV": 1.12}], "formation_energy_with_fermi_level_at_valence_band_top_eV": {"+3": 1.57, "+2": 2.23, "+1": 2.0, "0": 2.0, "-1": 2.65}, "formation_energy_with_fermi_level_in_mid_gap_eV": 1.76, "growth_for_these_energies": {"favours_the_defect": "most", "chemical_potentials_from_elements_at_0_K_eV": {"C": 0.0, "N": -2.26}, "in_equilibrium_with": ["elemental C", "solid Mg₃N₂ from the Materials Project", "solid HfC from the Materials Project"]}, "unpaired_electrons": {"+3": 0, "0": 1, "-1": 0}}, "ground_state": {"method": "r²SCAN", "program": "our DFT code", "energy_above_hull_meV_per_atom": 0, "magnetic_order": "none"}, "notes_on_the_results": {"notes": ["Aligned by the mean electrostatic potential, HSE06's valence-band top lies 0.50 eV below r²SCAN's, and its conduction-band bottom 0.04 eV above r²SCAN's, whose gap is 1.25 eV with the supercell's settings. These values leave out spin–orbit coupling, which narrows the ground state's gap by 0.06 eV. Unless it is said below, a deep level stays put while those edges move, so its depth changes by that edge's shift.", "The level (+3/0) takes more than one electron at once (negative U), and there the charge +2 lies 0.52 eV higher and +1 lies 0.15 eV higher.", "At a charge of −1, it has 3 Hf at 2.16 to 2.19 Å and 3 Mg at 2.22 to 2.35 Å, where N had 3 Hf at 2.20 Å and 3 Mg at 2.21 to 2.38 Å. At a charge of 0, with one unpaired electron and 38% of the atoms' spin on one C, it has 3 Hf at 2.21 to 2.26 Å and 3 Mg at 2.23 to 2.38 Å, where N had 3 Hf at 2.20 Å and 3 Mg at 2.21 to 2.38 Å. At a charge of +3, it has 1 N at 1.36 Å and 2 Hf at 2.13 to 2.16 Å, where N had 3 Hf at 2.20 Å and 3 Mg at 2.21 to 2.38 Å (of which 3 Mg are now 2.42 to 3.14 Å away and 1 Hf is now 3.03 Å away), and lies 0.8 Å off the site, and one N atom has moved 0.9 Å towards the defect's site.", "The following capture's numbers are only for information, and aren't settled, since its level may in truth be shallow. At a charge of 0 the defect can capture an electron from the conduction-band bottom, which frees 1.12 eV. The atoms then move, by 1.6 amu^½ Å in mass-weighted distance, and give 0.52 eV to phonons, so the emission peaks at 0.60 eV. Of that relaxation, 0.21 eV is the correction for the cell's size, mostly for the ions' polarisation beyond it. The motion and its forces are only those within the cell. By the forces that set off that motion, the phonons' mean energy is 56 meV, and so the Huang–Rhys factor is 9.3. That makes the band 0.40 eV wide at half its height in the cold, and 0.45 eV at 300 K. The two states' parabolas cross 0.17 eV up, which is the classical barrier to capture without light. Any error in HSE06's gap passes into these energies.", "That near the valence-band top, and at so high a charge, (+3/0) may not lie in the gap at all, given the error of the correction for the cell's size.", "The level (+3/0) lies inside r²SCAN's own valence band, and would leave the gap if it moved with that edge to HSE06's. The depth of the level (0/−1) is nearly all the valence-band top's move to HSE06's and the size correction, so it may in truth be shallow. Only the nearest neighbours are listed, so longer bonds may be left out."]}, "run_times": {"this_property": ["Our DFT code, r²SCAN single point (8 atoms, 5×5×5 k-mesh): 7 s on 4 vCPUs (AMD EPYC).", "Our DFT code, HSE06 single point (8 atoms, 6×6×6 k-mesh): 21 s on 16 vCPUs (AMD EPYC).", "Our DFT code, r²SCAN single point with band energies (8 atoms, 245 k-points, bands at 4 k-points): 7 s on 4 vCPUs (AMD EPYC).", "Our DFT code, r²SCAN DFPT Γ-point phonons, permittivity and Born charges with their ground state (8 atoms, 245 k-points, further k-points of its own for the field's response): 14 s on 16 vCPUs (AMD EPYC).", "pydefect, finite-size charge corrections, 24 runs: 2 to 4 s each on 4 vCPUs (AMD EPYC), summing to 53 s.", "Its runs, timed or not, include those on the perfect crystal, and any on an element, but not those behind its hull of competing phases."]}}